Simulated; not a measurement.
{"formula": "SrLa2Pt9", "space_group": "R-3m", "property": "orbital make-up of the electronic states", "method": {"name": "r²SCAN, with Löwdin's projections of the states", "program": "our DFT code", "known_error": "In our tests on 61 crystals, our DFT code and VASP agreed within 0.05 eV on a centre and 1 point on a share nine times in ten, but another choice of orbitals often changes a share by 10 to 60% of itself, and typically moves a centre by 0.1 eV, or by 0.3 for an early metal's d and 0.7 for a metal's p."}, "notes": ["Our DFT code projects the states on free atoms' orbitals, made orthogonal by Löwdin's method, and our own script averages over energy, so counts and shares are approximate.", "A shell's centre is the mean energy of the middle 80% of its filled states, over all its element's atoms, and its marks are the means around their 10% and 90% points. Its count includes its share of the bonds, so a formally empty shell has one too.", "Energies are from the Fermi level, and states are counted down to −12 eV, or −17 for La 5d. A shell may have gaps between its marks, so its centre is a mean and needn't be a level. Weight in a distant band can pull a mark far out, and the centre too.", "Densities of states are of both spins, and are converged to about 5%, except beside narrow peaks and in dips. Those at the Fermi level are averaged over about 0.1 eV, so beside a steep edge they take in its tail.", "The rest of the states lies in shells that aren't named, such as most elements' outer s, or in no orbital, as between the atoms. Most metals' empty p shells aren't projected on, so their neighbours' counts and shares take in part of that weight.", "The empty d shell of Sr is projected on for the shares, and not for the counts.", "The d shells of Sr and La are wide enough to take in part of the neighbours' states, so their weight in the filled states and at the Fermi level can be too high.", "The f shell of La is empty in the free atom, so its count is mixed in from other states, and its weight in the filled states and at the Fermi level depends much on the projection.", "These states are calculated without spin–orbit coupling, which would split Pt 5d."], "structure": {"cell": {"a": 5.49, "c": 26.702}, "sites": [["Sr", "3a", 0, 0, 0], ["La", "6c", 0, 0, 0.1384], ["Pt", "3b", 0, 0, 0.5], ["Pt", "6c", 0, 0, 0.3322], ["Pt", "18h", 0.165, 0.835, 0.2495]], "relaxed_in": "r²SCAN", "starting_structure": "a calculated one from the Alexandria database"}, "values": {"filled_shells": {"La 5d": {"electrons_per_atom": 2.1, "centre_eV": -3.49, "lower_mark_eV": -6.0, "upper_mark_eV": -1.1}, "La 4f": {"electrons_per_atom": 0.2, "centre_eV": -2.59, "lower_mark_eV": -5.0, "upper_mark_eV": -0.7}, "Pt 5d": {"electrons_per_atom": 9.0, "centre_eV": -3.35, "lower_mark_eV": -5.5, "upper_mark_eV": -1.2}}, "states_at_the_fermi_level_per_eV_per_atom": 0.69, "mean_states_per_eV_per_atom_in_ranges_from_the_fermi_level": {"−1.5 to 0 eV": 0.78, "−0.3 to 0 eV": 0.6, "0 to 0.3 eV": 0.81, "0 to 1.5 eV": 0.55}, "shares_at_the_fermi_level_percent": {"Pt 5d": 72, "La 5d": 8, "Sr 4d": 3, "La 4f": 1, "the rest": 16}, "states_at_the_fermi_level_per_eV_per_atom_of_its_element": {"Sr 4d": 0.24, "La 5d": 0.32, "La 4f": 0.048, "Pt 5d": 0.67}}, "ground_state": {"method": "r²SCAN", "program": "our DFT code", "energy_above_hull_meV_per_atom": 30, "magnetic_order": "none"}, "notes_on_the_results": {"notes": ["Within 1.5 eV of the Fermi level the density of states, per eV and atom and averaged over about 0.1 eV, is highest (1.39) at −1.20 eV. Within 1.5 eV of the Fermi level it is lowest (0.23) at +0.60 eV."]}, "run_times": {"this_property": ["Our DFT code, r²SCAN single point with density of states, 2 runs (12 atoms, 8×8×8 k-mesh, 14×14×14 k-mesh for the density of states): 45 to 48 s each on 16 vCPUs (AMD EPYC).", "Of these, the runs added for the analysis of the shells (methods run: r²SCAN) used 13 vCPU-minutes.", "Of these, the runs added for the analysis of the Fermi level (methods run: r²SCAN) used 12 vCPU-minutes.", "A calculation may also rest on runs that weren't added for it."]}}